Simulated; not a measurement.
{"formula": "Bi2CoPdO6", "space_group": "P2_1/c", "property": "refractive index and optical absorption", "method": {"name": "r²SCAN+U by independent particles, moved to HSE06's gap, without excitons, local fields, phonons or spin–orbit coupling", "program": "dft", "known_error": "We have no test on magnets, and in our tests on 54 other crystals with direct gaps over 1.2 eV, it missed the refractive index measured below the gap by 3% on average."}, "notes": ["In a magnet one shift for all transitions is crude, and those within an ion's own shell, which colour many such crystals, are missing. If p, d or f levels of Bi form a band edge, spin–orbit coupling mixes them, which can brighten a weak or forbidden transition, though not one that parity forbids, and can shrink the spread between polarisations.", "Spin–orbit coupling, which is left out, narrows the band gap by an estimated 0.06 eV, and may move the onsets by as much.", "The onsets share the error of HSE06's gap. In our tests on 44 magnetic insulators of 3d metals, HSE06 missed the measured gap, mostly an edge of absorption, by 0.7 eV on average, and was usually too wide.", "The remaining notes are on the crystal's structure and ground state.", "In our tests on oxides, the gap in r²SCAN with a U missed measured ones by 0.5 eV on average, and was about as often too wide as too narrow.", "r²SCAN+U can choose the wrong magnetic order, or give one to a crystal that really has none."], "caution": "Some of these results are doubtful; see the notes after them.", "structure": {"cell": {"a": 5.441, "b": 5.799, "c": 9.459, "beta": 124.33}, "sites": [["Bi", "4e", 0.2459, 0.0618, 0.7363], ["Co", "2a", 0, 0, 0], ["Pd", "2d", 0.5, 0, 0.5], ["O", "4e", 0.1525, 0.0376, 0.2542], ["O", "4e", 0.2121, 0.6798, 0.0301], ["O", "4e", 0.3612, 0.2137, 0.0606]], "relaxed_in": "r²SCAN+U (U = 2.3 eV on Co)", "starting_structure": "a calculated one from the Open Quantum Materials Database"}, "values": {"refractive_index_at_long_wavelengths": 2.91, "electronic_permittivity": 8.49, "refractive_index_at_589_nm": 3.55, "refractive_index_at_589_nm_by_polarisation": {"along c": 3.48, "along b": 3.54, "perpendicular to the bc plane": 3.64}, "birefringence_at_long_wavelengths": 0.081, "birefringence_at_589_nm": 0.159, "abbe_number": null, "onset_of_direct_absorption_at_1_per_μm_eV": 1.97, "onset_above_band_gap_eV": 0.12, "onset_of_direct_absorption_at_10_per_μm_eV": 2.29, "direct_absorption_at_589_nm_per_μm": 2.3, "efficiency_of_an_ideal_solar_cell_0.5_μm_thick_by_direct_absorption_percent": 22.3}, "ground_state": {"method": "r²SCAN+U", "program": "dft", "energy_above_hull_meV_per_atom": 53, "magnetic_order": "antiferromagnetic"}, "notes_on_the_results": {"notes": ["Every transition is moved up by 0.78 eV, which makes the least direct gap 1.85 eV, as in HSE06. That is also its band gap.", "The transition across r²SCAN+U's least direct gap is forbidden or nearly so: its Kane energy 2|p|²/m is under 0.01 eV. The first transition at that point whose mean Kane energy is 1 eV or more lies 2.12 eV higher.", "Some polarisation reaches 1 per μm at 1.90 eV, and at 2.13 eV all of them do, a spread of 0.24 eV. The first polarisation lies at 23° from a and the last at 9° from c, 69° apart.", "Up to 9 eV, the mean ε₂, smoothed, has peaks of 8.9 at 3.2 eV and 8.2 at 6.5 eV.", "Light of 589 nm lies above the direct gap, so the index there is the real part of a complex one, which we haven't tested and which can change fast with the wavelength. The mean index rises by 0.2264 from 656 to 486 nm, for an Abbe number of 11.3, which doesn't count, since the crystal absorbs at or near those wavelengths.", "Sunlight (AM1.5G) offers 18.2 mA/cm² above the band gap of 1.85 eV, of which a film 500 nm thick on a mirror, with no reflection at its front, absorbs 15.7. With only the radiative loss of a perfect absorber with that gap, a film's efficiency would be 22.3%."]}, "run_times": {"this_property": ["HSE06 single point with band energies (40 atoms, 18 k-points, bands at 8 k-points, spin-polarised): 2.5 min on 32 vCPUs (AMD EPYC).", "r²SCAN+U single point with independent-particle optics, 2 runs (40 atoms, 80 k-points, spin-polarised): 2.1 min (1 k-point for the optics, 90 empty bands) and 68 min (150 empty bands) on 16 vCPUs (AMD EPYC).", "Together these used 20 vCPU-hours."]}}